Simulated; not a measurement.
{"formula": "K4V2O5Se2", "space_group": "C2/m", "property": "spin–orbit splittings at the band edges", "method": {"name": "r²SCAN with spin–orbit coupling", "program": "dft", "known_error": "In our tests on 11 semiconductors with no atom heavier than tellurium, r²SCAN's split-off energies were typically 5% under the measured ones (in Carrier and Wei, arXiv:cond-mat/0403409), while its gaps are usually too narrow, and its spin splittings have had only one test against measurement (Sakano et al., arXiv:1205.3005)."}, "notes": ["The bands, and so the gap, were made self-consistent with spin–orbit coupling, with no atom moved.", "The crystal has an inversion, which with time reversal keeps every level twofold, so no band's spins are split.", "Coordinates of k are in the reciprocal axes of the conventional cell.", "The remaining notes are on the crystal's structure and ground state.", "The gap in r²SCAN is typically 20 to 30% too narrow, by our tests."], "structure": {"cell": {"a": 12.492, "b": 6.171, "c": 7.712, "beta": 105.68}, "sites": [["K", "2a", 0, 0, 0], ["K", "2c", 0, 0, 0.5], ["K", "4i", 0.2848, 0, 0.3324], ["V", "4i", 0.3904, 0, 0.793], ["O", "2b", 0, 0.5, 0], ["O", "8j", 0.1001, 0.2781, 0.3244], ["Se", "4i", 0.2172, 0, 0.8428]], "relaxed_in": "r²SCAN", "starting_structure": "a calculated one, made by putting other elements into a structure from the Materials Project or the Crystallography Open Database and relaxing it with the learned potential PET-OMat"}, "values": {"r²SCAN_gap_without_the_coupling_eV": 1.55, "r²SCAN_gap_with_the_coupling_eV": 1.53, "valence_top_at": "zone-boundary point k = (0, 0, 0.5)", "conduction_bottom_at": "zone-boundary point k = (1, 0, 0)", "valence_spin_splitting_meV": 0, "valence_spin_splitting_coefficient_α_eV_Å": 0, "conduction_spin_splitting_meV": 0, "conduction_spin_splitting_coefficient_α_eV_Å": 0}, "ground_state": {"method": "r²SCAN", "program": "dft", "energy_above_hull_meV_per_atom": 12, "magnetic_order": "none"}, "notes_on_the_results": {"notes": ["Without the coupling, neither edge is a threefold level that lies clear of the other bands, so no split-off energy is given."]}, "run_times": {"this_property": ["r²SCAN+SOC single point with band energies (13 atoms, 36 k-points, with a search for the band edges over many further k-points): 9 s on 16 vCPUs (AMD EPYC)."]}}